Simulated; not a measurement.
{"formula": "CsRbAu2O2", "space_group": "Amm2", "property": "refractive index and optical absorption", "method": {"name": "r²SCAN+rVV10 by independent particles, moved to HSE06's gap, without excitons, local fields, phonons or spin–orbit coupling", "program": "dft", "known_error": "In our tests on 54 crystals with direct gaps over 1.2 eV, it missed the refractive index measured below the gap by 3% on average, while Abbe numbers were about a quarter too high, and absorption near the edge was often only half the measured."}, "notes": ["If p, d or f levels of Au form a band edge, spin–orbit coupling mixes them, which can brighten a weak or forbidden transition, though not one that parity forbids, and can shrink the spread between polarisations.", "The onsets share the error of HSE06's gap. In our tests on 150 semiconductors to which it gave 1 to 4 eV, HSE06 missed the measured gap by 0.3 eV on average, and was up to about 1 eV too narrow in ionic ones.", "Coordinates of k are in the reciprocal axes of the conventional cell.", "The remaining notes are on the crystal's structure and ground state.", "In our tests on compounds of Rh, Ir, Pd, Pt or Au with oxygen or a halogen, the gap in r²SCAN+rVV10 was typically 30 to 50% narrower than HSE06's, which may itself be too wide."], "caution": "Some of these results are doubtful; see the notes after them.", "values": {"refractive_index_at_long_wavelengths": 1.96, "electronic_permittivity": 3.89, "refractive_index_at_589_nm": 2.09, "refractive_index_at_589_nm_by_polarisation": {"along a": 2.48, "along b": 1.84, "along c": 1.94}, "birefringence_at_long_wavelengths": 0.412, "birefringence_at_589_nm": 0.639, "abbe_number": null, "onset_of_direct_absorption_at_1_per_μm_eV": 2.54, "onset_above_band_gap_eV": 0.16, "onset_of_direct_absorption_at_10_per_μm_eV": 3.45, "direct_absorption_at_589_nm_per_μm": 0, "efficiency_of_an_ideal_solar_cell_0.5_μm_thick_by_direct_absorption_percent": 11.3}, "structure": {"cell": {"a": 5.777, "b": 5.691, "c": 10.234}, "sites": [["Cs", "2a", 0, 0, 0], ["Rb", "2b", 0.5, 0, 0.3756], ["Au", "4c", 0.2509, 0, 0.6865], ["O", "2a", 0, 0, 0.5489], ["O", "2b", 0.5, 0, 0.8253]], "relaxed_in": "r²SCAN+rVV10", "starting_structure": "a calculated one from the Open Quantum Materials Database"}, "ground_state": {"method": "r²SCAN+rVV10", "program": "dft", "energy_above_hull_meV_per_atom": 72, "magnetic_order": "none"}, "notes_on_the_results": {"notes": ["Every transition is moved up by 0.81 eV, which makes the least direct gap 2.44 eV, as in HSE06. The band gap in HSE06 is 2.38 eV, and without phonons nothing is absorbed between the two.", "The transition across r²SCAN+rVV10's least direct gap, at a point near k = (0, 0.38, 0), is forbidden or nearly so: its Kane energy 2|p|²/m is under 0.01 eV. The first transition at that point whose mean Kane energy is 1 eV or more lies 0.99 eV higher.", "Some polarisation reaches 1 per μm at 2.48 eV, and at 4.31 eV all of them do, a spread of 1.82 eV. By axis, it is first reached at 2.48 eV along a, 4.31 eV along b and 2.84 eV along c.", "Up to 9 eV, the mean ε₂, smoothed by 0.1 eV, has peaks of 2.3 at 3.8 eV, 5.5 at 6.3 eV and 4.0 at 7.5 eV.", "The mean index rises by 0.2329 from 656 to 486 nm, for an Abbe number of 4.7, which doesn't count, since the crystal absorbs at or near those wavelengths.", "The mean indices, the absorption, its onsets and the efficiency are from n and k averaged over the three principal polarisations, whose permittivities are the eigenvalues of the complex tensor. The electronic permittivity is the mean of those eigenvalues in the static limit, and so needn't be the mean index squared.", "Sunlight (AM1.5G) offers 7.8 mA/cm² above the band gap of 2.38 eV, of which a film 500 nm thick on a mirror, with no reflection at its front, absorbs 6.0 by direct transitions. With only the radiative loss of a perfect absorber with that gap, a film's efficiency would be 11.3%.", "Spin–orbit coupling, which is left out, narrows the least direct gap by 0.07 eV, and may move the onsets by as much.", "The remaining notes are on the crystal's structure and ground state.", "The crystal's relaxation moved far from the starting structure."]}, "run_times": {"this_property": ["HSE06 single point with band energies (6 atoms, 64 k-points, bands at 2 k-points): 20 s on 16 vCPUs (Intel Xeon).", "r²SCAN+rVV10 single point with independent-particle optics (6 atoms, 90 k-points, 65 bands, k·p interpolation between the k-points): 43 s on 4 vCPUs (Intel Xeon).", "r²SCAN+rVV10 single point with independent-particle optics (6 atoms, 90 k-points, 1 k-point for the optics, 12 empty bands): 25 s on 4 vCPUs (Intel Xeon).", "Together these used 9.9 vCPU-minutes."]}}